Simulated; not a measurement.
{"material": "amorphous SiO₂/largely crystalline HfO₂ with an oxide layer of 75% Sc and 25% Ag", "family": "dipole layers between amorphous silica and largely crystalline hafnia", "design": {"dopant": "Sc", "codopant": "Ag", "share": 25}, "added_cations_1e14_per_cm2": {"Ag": 1.81, "Sc": 5.44}, "method": "Learned potentials made this structure. NEP89 quenched the two films, and PET-MAD relaxed them, and then, with every mass set to 25 u, melted the middle of the stack at 5000 K, held it at 3200 K for 4.5 ps, cooled it to 1400 K in 9 ps and then to 100 K, and relaxed it. r²SCAN at 500 eV (PAW, Γ point, dipole correction) then relaxed it for up to 12 steps, towards 0.12 eV/Å. Atoms tagged 0 stayed where the potentials put them, and those tagged 2 moved as one body. The undoped stacks' and crystalline oxides' values were calculated beforehand in the DFT code, with the same PAW files. A threshold shift is the vacuum step of a blank, which is the same stack with a layer of HfO₂, less this stack's.", "check_against_measurements": "This method missed its check: for six elements, differences between mean shifts were 0.32 V off, where 0.25 was allowed and predicting no change gives 0.44. That supports a large change's direction, and not its size. The other quantities are unchecked. No measured shift was compared for Ag. Measured with Sc alone, in other stacks: −0.05 V for a whole film of its oxide, with fixed charge taken out (Adachi et al., ECS Transactions 11(4), 157, 2007).", "limits": "There is no silicon channel, gate metal or fixed charge, and the layer was put at the interface by hand. The potentials have no explicit long-range electrostatics. PET-MAD's energies favour large dipoles more than r²SCAN's do, so it probably exaggerates differences between layers. The slab's free faces can set its gap. The melt's height is fixed by an assumed volume for each oxide, which the added thickness mostly repeats.", "note": "This is one small glass. Its step scatters from glass to glass by 0.6 to 1.2 V, depending on the layer, so only the mean of many is a prediction. A state's shares are as the DFT code divides it among the atoms, and another division would give other shares.", "zero_of_the_shifts": "The blank only adds HfO₂ to HfO₂, which should shift nothing, yet its vacuum step lies 0.26 ± 0.05 V from that of the stack with no layer, for an unknown cause. So the zero of these shifts is unsure by about that much, and those from the blank were mostly more negative than the measured ones.", "threshold_shift_of_all_cells_V": {"mean": -0.388, "standard_error": 0.074, "cells": 125, "mean_from_the_stack_with_no_layer": -0.122}, "r2SCAN": {"vacuum_step_hafnia_less_silica_eV": 0.626, "slab_gap_eV": 3.254, "highest_filled_state_shares": {"O": 0.96, "Si": 0.0, "Hf": 0.04, "Sc": 0.0, "Ag": 0.0}, "lowest_empty_state_shares": {"O": 0.48, "Si": 0.09, "Hf": 0.01, "Sc": 0.28, "Ag": 0.14}, "threshold_shift_V": -2.466, "largest_force_left_eV_per_angstrom": 0.498, "dopants": {"Ag": {"effective_coordination_number": 4.71, "oxygen_bond_angstrom": 2.431, "share_of_its_oxygens_on_Si": 0.82, "share_of_its_oxygens_on_Hf": 0.27}, "Sc": {"effective_coordination_number": 5.07, "oxygen_bond_angstrom": 2.092, "share_of_its_oxygens_on_Si": 0.55, "share_of_its_oxygens_on_Hf": 0.41}}, "Si_O_Si_bridges": 39, "oxygens_on_one_Si": 18, "O_O_bonds": 0}, "structure_from_the_learned_potentials": {"cell_angstrom": [10.5, 10.5, 29.0], "elements": "O Si O Si O O Si Si O Si O Si O O O O Si O O O O Si Si O O O Si O O O O O Si O O O O Si O O O O Si O O Si Si Si O O O Si O O Si O O O O O O Si Si O O O O O Si Si Si Si O Hf O O Hf O O O Hf Hf O O O Hf O Hf O Hf O O Hf O O O O Hf O O O O O Hf Hf O O Hf Hf O O Hf Hf O Hf O O Hf O O O O O O O O Hf O Hf O Hf O O O O O O Hf O O O Hf Hf Hf O O O O O Sc Sc Sc O Ag O O Sc O Sc O Ag Sc", "tags": "001110000111110001010111100110010101011101101011111100110110000000000011112222222112121111212222121111112121222222222121111222211122121211112111111111111111111111", "positions_angstrom": [[10.264, 2.8, 5.605], [2.263, 7.018, 7.149], [5.997, 5.635, 12.377], [4.67, 3.495, 17.438], [1.285, 5.753, 10.84], [3.798, 2.827, 8.394], [10.419, 5.594, 7.645], [8.931, 3.667, 6.114], [3.517, 6.931, 6.146], [8.023, 8.691, 13.143], [5.718, 1.902, 9.892], [4.364, 2.757, 9.92], [8.525, 5.034, 12.559], [5.453, 9.984, 11.064], [2.628, 7.058, 8.73], [5.298, 7.05, 7.97], [6.586, 6.3, 8.562], [3.655, 6.548, 14.31], [7.691, 7.498, 8.627], [8.842, 6.131, 10.505], [1.378, 5.684, 6.966], [3.928, 2.31, 12.823], [5.269, 10.015, 12.666], [9.414, 2.79, 10.267], [0.464, 0.272, 11.083], [4.754, 1.205, 6.453], [3.985, 2.627, 6.79], [7.781, 0.387, 10.276], [2.525, 1.955, 13.572], [5.816, 10.239, 8.424], [1.142, 0.468, 6.235], [3.781, 6.683, 11.05], [9.658, 3.0, 8.675], [4.081, 9.0, 13.13], [2.437, 2.69, 6.242], [9.001, 2.779, 16.239], [10.167, 6.987, 8.421], [7.584, 6.063, 11.705], [4.569, 4.307, 10.318], [4.913, 1.028, 13.123], [7.506, 3.908, 5.328], [1.69, 8.397, 10.724], [6.25, 0.351, 9.887], [3.308, 9.922, 7.545], [0.279, 3.388, 13.073], [5.055, 7.336, 6.383], [0.595, 9.498, 10.127], [9.06, 7.414, 9.486], [6.376, 5.998, 10.168], [0.213, 0.961, 14.348], [9.635, 8.744, 10.132], [4.984, 5.63, 11.076], [1.452, 8.335, 6.641], [1.031, 9.946, 8.642], [2.29, 6.914, 10.331], [3.508, 2.222, 11.207], [5.306, 8.948, 6.159], [4.548, 3.697, 13.299], [8.833, 7.914, 14.324], [5.923, 6.235, 5.517], [10.247, 4.506, 8.827], [1.723, 9.815, 7.22], [6.281, 4.722, 6.089], [6.855, 5.044, 7.578], [4.933, 3.802, 6.161], [8.547, 2.899, 7.496], [9.44, 5.187, 6.424], [0.447, 2.175, 8.09], [0.943, 2.064, 6.52], [4.836, 10.209, 7.118], [1.05, 2.368, 14.147], [3.438, 8.163, 14.436], [4.23, 4.318, 16.097], [0.518, 9.488, 18.121], [0.504, 6.444, 23.609], [0.499, 8.886, 23.671], [9.254, 2.498, 23.248], [2.25, 6.494, 21.65], [4.0, 6.443, 23.608], [2.251, 1.246, 21.666], [2.25, 7.74, 23.24], [0.274, 4.101, 17.038], [0.534, 2.539, 18.696], [9.25, 9.218, 21.857], [4.314, 7.438, 18.883], [5.753, 2.498, 23.248], [3.76, 10.459, 19.864], [7.699, 9.22, 18.554], [4.136, 8.789, 15.791], [2.297, 6.261, 19.324], [5.748, 6.498, 21.65], [8.107, 2.777, 18.988], [0.503, 5.081, 22.132], [2.251, 3.964, 21.851], [7.502, 8.886, 23.672], [0.501, 3.643, 23.667], [10.488, 9.53, 16.179], [9.251, 7.742, 23.241], [7.772, 0.032, 20.039], [9.621, 8.19, 18.835], [7.548, 10.376, 15.734], [5.857, 2.452, 17.038], [8.937, 5.236, 17.724], [9.068, 6.347, 19.514], [4.001, 10.333, 22.148], [0.589, 0.147, 19.916], [9.254, 6.494, 21.654], [5.212, 5.18, 14.608], [7.502, 10.334, 22.151], [5.753, 3.969, 21.853], [7.502, 1.201, 23.625], [2.252, 2.496, 23.249], [0.501, 10.333, 22.149], [9.255, 3.964, 21.849], [7.505, 5.08, 22.13], [0.505, 1.199, 23.625], [3.999, 8.884, 23.669], [9.331, 1.451, 19.605], [4.003, 1.198, 23.624], [5.798, 9.521, 17.732], [3.901, 5.22, 20.046], [1.963, 8.141, 18.545], [9.232, 0.233, 17.971], [5.752, 9.222, 21.861], [7.505, 3.643, 23.663], [5.752, 1.25, 21.666], [5.75, 7.74, 23.24], [2.256, 0.163, 17.791], [6.295, 8.849, 15.813], [7.704, 7.893, 16.892], [4.001, 5.08, 22.132], [2.25, 9.219, 21.858], [7.506, 5.186, 20.075], [9.252, 1.245, 21.668], [7.212, 7.588, 19.543], [7.5, 6.446, 23.603], [5.715, 4.673, 18.118], [2.316, 1.486, 19.324], [0.439, 5.609, 19.981], [1.709, 5.291, 17.689], [4.001, 3.641, 23.665], [7.458, 3.593, 17.375], [3.828, 9.288, 18.273], [5.706, 6.135, 19.581], [9.11, 9.802, 12.78], [9.992, 5.211, 15.368], [1.854, 8.433, 14.244], [6.556, 9.418, 13.525], [7.172, 4.568, 15.316], [8.759, 3.65, 14.16], [8.284, 6.39, 15.701], [9.194, 0.762, 15.974], [7.566, 7.655, 11.993], [1.523, 5.811, 14.76], [8.292, 2.132, 13.122], [6.277, 6.945, 14.986], [0.1, 9.297, 14.267], [3.544, 2.802, 18.386], [10.251, 4.53, 11.301], [1.211, 3.073, 15.594], [2.217, 10.335, 12.395], [9.05, 1.091, 11.635]]}, "structure_after_r2SCAN": {"cell_angstrom": [10.5, 10.5, 29.0], "elements": "O Si O Si O O Si Si O Si O Si O O O O Si O O O O Si Si O O O Si O O O O O Si O O O O Si O O O O Si O O Si Si Si O O O Si O O Si O O O O O O Si Si O O O O O Si Si Si Si O Hf O O Hf O O O Hf Hf O O O Hf O Hf O Hf O O Hf O O O O Hf O O O O O Hf Hf O O Hf Hf O O Hf Hf O Hf O O Hf O O O O O O O O Hf O Hf O Hf O O O O O O Hf O O O Hf Hf Hf O O O O O Sc Sc Sc O Ag O O Sc O Sc O Ag Sc", "tags": "001110000111110001010111100110010101011101101011111100110110000000000011112222222112121111212222121111112121222222222121111222211122121211112111111111111111111111", "positions_angstrom": [[10.264, 2.8, 5.605], [2.263, 7.018, 7.149], [5.849, 5.715, 12.327], [4.228, 3.781, 17.18], [1.225, 5.795, 10.8], [3.798, 2.827, 8.394], [10.419, 5.594, 7.645], [8.931, 3.667, 6.114], [3.517, 6.931, 6.146], [7.753, 8.73, 13.003], [5.686, 1.971, 9.895], [4.31, 2.786, 9.914], [8.279, 4.928, 12.378], [5.304, 10.062, 10.958], [2.628, 7.058, 8.73], [5.298, 7.05, 7.97], [6.586, 6.3, 8.562], [3.35, 6.594, 14.018], [7.691, 7.498, 8.627], [8.812, 6.199, 10.504], [1.378, 5.684, 6.966], [3.758, 2.383, 12.74], [5.04, 10.075, 12.538], [9.341, 2.809, 10.246], [0.341, 0.336, 11.014], [4.754, 1.205, 6.453], [3.985, 2.627, 6.79], [7.722, 0.5, 10.386], [2.374, 2.222, 13.545], [5.816, 10.239, 8.424], [1.142, 0.468, 6.235], [3.721, 6.747, 11.004], [9.658, 3.0, 8.675], [3.849, 9.042, 12.922], [2.437, 2.69, 6.242], [8.509, 2.995, 16.171], [10.167, 6.987, 8.421], [7.438, 6.078, 11.604], [4.443, 4.353, 10.251], [4.683, 1.062, 13.076], [7.506, 3.908, 5.328], [1.606, 8.433, 10.704], [6.225, 0.419, 9.88], [3.308, 9.922, 7.545], [0.06, 3.377, 12.774], [5.055, 7.336, 6.383], [0.528, 9.539, 10.11], [9.056, 7.443, 9.471], [6.338, 5.921, 10.136], [0.131, 0.928, 13.778], [9.571, 8.802, 10.078], [4.87, 5.649, 11.037], [1.452, 8.335, 6.641], [1.031, 9.946, 8.642], [2.222, 6.96, 10.317], [3.377, 2.228, 11.122], [5.306, 8.948, 6.159], [4.468, 3.763, 13.062], [8.55, 7.984, 14.192], [5.923, 6.235, 5.517], [10.247, 4.506, 8.827], [1.723, 9.815, 7.22], [6.281, 4.722, 6.089], [6.855, 5.044, 7.578], [4.933, 3.802, 6.161], [8.547, 2.899, 7.496], [9.44, 5.187, 6.424], [0.447, 2.175, 8.09], [0.943, 2.064, 6.52], [4.836, 10.209, 7.118], [0.795, 2.417, 13.906], [3.101, 8.19, 14.166], [3.769, 4.439, 15.76], [0.079, 9.857, 17.774], [0.031, 6.794, 23.227], [0.025, 9.236, 23.289], [8.78, 2.848, 22.866], [1.776, 6.844, 21.268], [3.526, 6.793, 23.226], [1.777, 1.596, 21.284], [1.776, 8.09, 22.858], [-0.159, 4.284, 16.874], [0.09, 2.888, 18.433], [8.777, 9.568, 21.476], [3.779, 7.767, 18.547], [5.279, 2.848, 22.866], [3.29, 10.781, 19.524], [7.286, 9.647, 18.091], [3.696, 8.85, 15.536], [1.851, 6.593, 18.96], [5.274, 6.848, 21.268], [7.618, 3.133, 18.907], [0.03, 5.431, 21.75], [1.777, 4.314, 21.469], [7.028, 9.236, 23.291], [0.028, 3.993, 23.285], [10.048, 9.868, 15.834], [8.777, 8.092, 22.859], [7.312, 0.36, 19.642], [9.157, 8.559, 18.393], [7.17, 10.365, 15.813], [5.448, 2.74, 16.893], [8.582, 5.503, 17.42], [8.586, 6.772, 19.17], [3.527, 10.683, 21.767], [0.147, 0.474, 19.573], [8.78, 6.844, 21.272], [4.933, 5.292, 14.39], [7.029, 10.684, 21.769], [5.279, 4.319, 21.471], [7.029, 1.551, 23.244], [1.778, 2.846, 22.867], [0.027, 10.683, 21.767], [8.781, 4.314, 21.467], [7.031, 5.43, 21.748], [0.031, 1.549, 23.243], [3.526, 9.234, 23.287], [8.879, 1.754, 19.263], [3.529, 1.548, 23.242], [5.28, 9.747, 17.435], [3.458, 5.582, 19.676], [1.475, 8.454, 18.138], [8.839, 0.609, 17.608], [5.279, 9.572, 21.479], [7.031, 3.993, 23.281], [5.278, 1.6, 21.284], [5.277, 8.091, 22.858], [1.813, 0.519, 17.444], [5.821, 8.904, 15.611], [7.099, 7.884, 16.748], [3.527, 5.43, 21.75], [1.776, 9.569, 21.476], [7.031, 5.568, 19.648], [8.778, 1.595, 21.286], [6.779, 8.039, 19.252], [7.026, 6.796, 23.222], [5.22, 5.056, 17.753], [1.885, 1.789, 19.041], [-0.031, 5.987, 19.59], [1.294, 5.542, 17.323], [3.527, 3.991, 23.283], [7.008, 3.915, 17.297], [3.336, 9.609, 17.93], [5.265, 6.579, 19.221], [8.835, 9.839, 12.629], [9.628, 5.33, 15.074], [1.533, 8.443, 13.942], [6.329, 9.507, 13.401], [6.831, 4.743, 15.107], [8.496, 3.836, 14.174], [7.898, 6.531, 15.534], [8.672, 1.048, 15.456], [7.371, 7.683, 11.846], [1.295, 5.807, 14.686], [8.236, 1.965, 13.57], [5.916, 7.084, 14.684], [-0.172, 9.363, 14.042], [3.088, 3.129, 18.129], [10.146, 4.589, 11.21], [0.58, 3.049, 15.37], [2.094, 10.505, 12.35], [9.058, 1.199, 11.783]]}, "run_times": ["melt and quench of 2 cells with the learned potential PET-MAD, 64 runs (162 atoms): 1,986 to 4,595 s each on 4 vCPUs (AMD EPYC, Intel Xeon).", "r²SCAN relaxation, 125 runs (162 atoms): 136 to 668 s each on 16 vCPUs (AMD EPYC, Intel Xeon).", "HSE06 single point, 4 runs (162 atoms): 524 to 683 s each on 16 vCPUs (AMD EPYC)."]}